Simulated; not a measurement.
{"formula": "Sr8P5F", "space_group": "I-4", "property": "piezoelectric response", "method": {"name": "r²SCAN+rVV10, from the Berry phases and stresses of strained cells, the Born charges and the vibrations at Γ, at 0 K, with the response to a field in r²SCAN", "program": "dft", "known_error": "In our tests of r²SCAN on three crystals like wurtzite, d₃₃ was 2 to 20% from the measured one, and a soft crystal's coefficients, or those whose electrons' and atoms' parts largely cancel, can be much further off."}, "notes": ["The remaining notes are on the crystal's structure and ground state.", "The gap in r²SCAN+rVV10 is typically 20 to 30% too narrow, by our tests."], "structure": {"cell": {"a": 9.104, "c": 9.268}, "sites": [["Sr", "8g", 0.0632, 0.1873, 0.3035], ["Sr", "8g", 0.0734, 0.311, 0.9264], ["P", "2a", 0, 0, 0], ["P", "8g", 0.1309, 0.2501, 0.6169], ["F", "2c", 0, 0.5, 0.25]], "relaxed_in": "r²SCAN+rVV10", "starting_structure": "a calculated one from the Alexandria database"}, "values": {"largest_longitudinal_e_C_per_m2": null, "largest_longitudinal_d_pC_per_N": null, "largest_shear_d_pC_per_N": null, "size_of_hydrostatic_d_pC_per_N": null, "largest_longitudinal_g_mV_m_per_N": null, "largest_thickness_coupling_k2_percent": null, "largest_shear_thickness_coupling_k2_percent": null, "largest_clamped_film_e31f_C_per_m2": null, "largest_harvesting_figure_GPa": null, "e_C_per_m2": null, "d_pC_per_N": null}, "ground_state": {"method": "r²SCAN+rVV10", "program": "dft", "energy_above_hull_meV_per_atom": 49, "magnetic_order": "none"}, "notes_on_the_results": {"notes": ["No reliable coefficients were found. A vibration at Γ is imaginary, at 90i cm⁻¹, so in r²SCAN+rVV10 the crystal would distort, unless zero-point motion or heat holds it. The response to a strain is given only at a minimum. That vibration's kinetic energy is 62% F and 35% Sr."]}, "run_times": {"this_property": ["r²SCAN+rVV10 finite-difference Γ-point phonons with their ground state (14 atoms, 4×4×4 k-mesh): 3.5 min on 16 vCPUs (Intel Xeon).", "r²SCAN DFPT permittivity and Born charges with their ground state (14 atoms, 4×4×4 k-mesh, further k-points of its own for the field's response): 31 s on 16 vCPUs (AMD EPYC).", "Together these used 65 vCPU-minutes."]}}